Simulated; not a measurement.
{"material": "amorphous SiO₂/largely crystalline HfO₂ with an oxide layer of 50% Po and 50% Ta", "family": "dipole layers between amorphous silica and largely crystalline hafnia", "design": {"dopant": "Po", "codopant": "Ta", "share": 50}, "added_cations_1e14_per_cm2": {"Po": 3.63, "Ta": 3.63}, "method": "Learned potentials made this structure. NEP89 quenched the two films, and PET-MAD relaxed them, and then, with every mass set to 25 u, melted the middle of the stack at 5000 K, held it at 3200 K for 4.5 ps, cooled it to 1400 K in 9 ps and then to 100 K, and relaxed it. r²SCAN at 500 eV (PAW, Γ point, dipole correction) then relaxed it for up to 12 steps, towards 0.12 eV/Å. Atoms tagged 0 stayed where the potentials put them, and those tagged 2 moved as one body. The undoped stacks' and crystalline oxides' values were calculated beforehand in the DFT code, with the same PAW files. A threshold shift is the vacuum step of a blank, which is the same stack with a layer of HfO₂, less this stack's.", "check_against_measurements": "This method missed its check: for six elements, differences between mean shifts were 0.32 V off, where 0.25 was allowed and predicting no change gives 0.44. That supports a large change's direction, and not its size. The other quantities are unchecked. No measured shift was compared for Po.", "limits": "There is no silicon channel, gate metal or fixed charge, and the layer was put at the interface by hand. The potentials have no explicit long-range electrostatics. PET-MAD's energies favour large dipoles more than r²SCAN's do, so it probably exaggerates differences between layers. The slab's free faces can set its gap. The melt's height is fixed by an assumed volume for each oxide, which the added thickness mostly repeats.", "note": "This is one small glass. Its step scatters from glass to glass by 0.6 to 1.2 V, depending on the layer, so only the mean of many is a prediction. A state's shares are as the DFT code divides it among the atoms, and another division would give other shares.", "zero_of_the_shifts": "The blank only adds HfO₂ to HfO₂, which should shift nothing, yet its vacuum step lies 0.26 ± 0.05 V from that of the stack with no layer, for an unknown cause. So the zero of these shifts is unsure by about that much, and those from the blank were mostly more negative than the measured ones.", "threshold_shift_of_all_cells_V": {"mean": -0.796, "standard_error": 0.076, "cells": 125, "mean_from_the_stack_with_no_layer": -0.512}, "r2SCAN": {"vacuum_step_hafnia_less_silica_eV": -0.82, "slab_gap_eV": 2.981, "highest_filled_state_shares": {"O": 0.96, "Si": 0.0, "Hf": 0.04, "Ta": 0.0, "Po": 0.0}, "lowest_empty_state_shares": {"O": 0.46, "Si": 0.03, "Hf": 0.01, "Ta": 0.0, "Po": 0.5}, "threshold_shift_V": -0.751, "largest_force_left_eV_per_angstrom": 0.407, "dopants": {"Po": {"effective_coordination_number": 3.45, "oxygen_bond_angstrom": 2.062, "share_of_its_oxygens_on_Si": 0.31, "share_of_its_oxygens_on_Hf": 0.46}, "Ta": {"effective_coordination_number": 5.16, "oxygen_bond_angstrom": 1.939, "share_of_its_oxygens_on_Si": 0.1, "share_of_its_oxygens_on_Hf": 0.75}}, "Si_O_Si_bridges": 44, "oxygens_on_one_Si": 8, "O_O_bonds": 0}, "structure_from_the_learned_potentials": {"cell_angstrom": [10.5, 10.5, 30.0], "elements": "O Si Si O O Si Si O O Si O O O O O O Si Si O O O O O Si O O O O O Si O O Si Si Si O O O O O Si O Si O O Si O Si O O O O O O Si Si Si O Si O Si O O O O O Si Si Si O O O O O O O Hf O O Hf Hf O Hf O Hf O O Hf O O O Hf O O Hf O Hf O O Hf O O O O Hf O O O Hf Hf O O O Hf O Hf O Hf O O O Hf O Hf O Hf O O O Hf O O Hf O O Hf O Hf O O O Hf O O Ta O Ta Po O O Po O Po O O O O O O O O O O O O Ta Ta Po O O", "tags": "01110110100100100000110011110000010110001101001101000110001101001101100012212112121121211212222111121122221221122221211121122112121112212211212211111111111111111111111111", "positions_angstrom": [[3.617, 1.126, 7.604], [1.094, 1.504, 13.881], [7.565, 0.405, 11.735], [7.83, 0.856, 10.222], [2.63, 7.328, 5.777], [6.816, 5.737, 12.122], [3.183, 1.751, 11.65], [6.095, 4.151, 6.014], [6.463, 6.504, 13.523], [1.507, 3.139, 6.4], [9.418, 0.23, 6.231], [1.95, 8.203, 10.234], [2.141, 4.634, 6.161], [0.182, 6.115, 6.223], [6.095, 2.9, 10.37], [10.441, 2.784, 6.067], [6.279, 2.517, 6.204], [1.749, 6.162, 6.553], [7.219, 9.412, 7.082], [8.988, 1.961, 8.154], [7.794, 7.02, 19.001], [0.631, 0.23, 14.729], [2.459, 2.173, 5.503], [8.832, 9.543, 7.183], [6.498, 4.21, 12.573], [4.454, 8.363, 11.299], [8.884, 8.041, 11.193], [2.429, 6.654, 12.427], [9.32, 8.074, 6.787], [2.61, 7.685, 8.872], [4.846, 8.746, 6.544], [6.202, 2.205, 7.803], [6.778, 5.261, 7.004], [9.5, 8.866, 12.496], [9.443, 6.507, 7.159], [10.392, 1.466, 10.338], [6.88, 1.656, 12.524], [1.699, 2.822, 7.995], [9.465, 6.393, 8.79], [7.808, 2.2, 5.752], [1.352, 7.44, 11.526], [5.89, 6.263, 10.901], [3.26, 8.761, 6.32], [0.309, 6.32, 10.932], [5.09, 1.649, 5.488], [9.194, 1.832, 6.529], [2.798, 1.662, 10.073], [4.962, 9.66, 12.097], [9.324, 9.931, 8.682], [8.288, 5.62, 11.312], [3.969, 6.852, 9.186], [2.619, 8.9, 7.798], [6.53, 4.688, 8.504], [0.593, 8.594, 12.376], [5.921, 2.844, 11.961], [3.077, 2.262, 8.631], [6.088, 8.315, 7.45], [6.265, 6.781, 6.96], [9.289, 6.619, 10.451], [2.21, 1.007, 12.776], [3.602, 1.123, 5.973], [4.329, 2.785, 12.326], [8.343, 5.433, 6.66], [1.749, 6.509, 8.16], [6.557, 9.66, 11.84], [0.295, 4.769, 13.127], [5.746, 3.326, 8.881], [9.212, 0.921, 9.38], [5.128, 7.454, 10.149], [5.972, 8.356, 9.083], [3.092, 10.142, 5.47], [4.138, 3.494, 8.731], [9.209, 8.585, 14.106], [0.401, 7.859, 22.506], [0.45, 9.61, 24.461], [9.334, 3.284, 19.198], [1.816, 9.609, 22.986], [4.734, 9.549, 13.716], [3.536, 6.514, 15.197], [7.064, 2.602, 23.005], [1.518, 4.596, 19.995], [5.653, 0.857, 22.516], [5.912, 3.006, 16.874], [3.516, 4.517, 19.902], [9.656, 4.353, 24.097], [10.004, 5.835, 19.776], [8.508, 9.606, 24.527], [5.482, 6.066, 15.279], [6.332, 9.272, 18.741], [8.176, 4.352, 22.718], [1.333, 5.156, 15.508], [7.064, 6.103, 23.004], [3.251, 9.607, 24.521], [8.51, 6.106, 24.526], [1.815, 2.608, 22.984], [4.541, 1.95, 20.228], [2.036, 6.74, 16.623], [1.698, 4.963, 18.001], [6.953, 2.686, 20.863], [7.068, 9.604, 23.0], [1.683, 9.764, 20.776], [5.462, 1.745, 15.292], [5.694, 2.602, 24.477], [5.649, 4.352, 22.518], [1.814, 6.109, 22.986], [2.93, 7.859, 22.702], [9.411, 8.132, 17.001], [8.179, 7.854, 22.713], [9.654, 7.855, 24.096], [5.271, 3.958, 20.423], [6.822, 5.777, 20.864], [5.65, 7.848, 22.518], [8.509, 2.602, 24.53], [9.657, 0.855, 24.095], [5.695, 6.1, 24.477], [10.218, 0.15, 20.571], [0.399, 4.357, 22.505], [6.478, 7.841, 20.361], [1.736, 2.635, 20.744], [3.424, 7.36, 17.893], [0.452, 2.608, 24.462], [2.25, 3.497, 16.676], [8.578, 0.834, 19.529], [4.398, 4.356, 24.099], [5.694, 9.604, 24.468], [2.59, 8.048, 19.831], [1.952, 6.358, 20.841], [2.933, 0.856, 22.7], [6.985, 9.673, 20.994], [4.398, 7.855, 24.099], [4.617, 7.677, 19.906], [0.587, 0.951, 18.975], [2.792, 1.162, 19.587], [2.929, 4.361, 22.703], [0.45, 6.106, 24.463], [6.456, 0.929, 19.971], [0.404, 0.862, 22.504], [4.399, 0.855, 24.097], [5.821, 7.386, 16.652], [6.118, 1.496, 18.137], [8.181, 0.854, 22.71], [8.163, 4.89, 19.353], [3.252, 2.607, 24.513], [3.252, 6.109, 24.518], [4.879, 8.65, 17.784], [4.217, 4.114, 16.349], [10.115, 9.299, 15.644], [2.244, 4.912, 13.562], [2.848, 2.03, 17.835], [6.822, 4.556, 15.711], [0.002, 3.32, 11.496], [0.147, 2.892, 16.84], [3.957, 0.514, 14.918], [1.095, 7.652, 18.475], [4.295, 0.486, 11.546], [6.296, 4.228, 18.659], [4.488, 9.816, 16.419], [8.08, 2.655, 16.8], [10.286, 2.154, 13.161], [9.457, 0.242, 16.764], [8.965, 10.381, 12.352], [8.927, 5.386, 17.42], [3.51, 9.822, 18.961], [1.959, 2.58, 14.791], [9.634, 8.85, 20.049], [9.528, 1.749, 17.989], [9.665, 7.493, 18.793], [9.015, 4.223, 15.837], [1.224, 8.351, 15.788], [2.027, 3.306, 11.74]]}, "structure_after_r2SCAN": {"cell_angstrom": [10.5, 10.5, 30.0], "elements": "O Si Si O O Si Si O O Si O O O O O O Si Si O O O O O Si O O O O O Si O O Si Si Si O O O O O Si O Si O O Si O Si O O O O O O Si Si Si O Si O Si O O O O O Si Si Si O O O O O O O Hf O O Hf Hf O Hf O Hf O O Hf O O O Hf O O Hf O Hf O O Hf O O O O Hf O O O Hf Hf O O O Hf O Hf O Hf O O O Hf O Hf O Hf O O O Hf O O Hf O O Hf O Hf O O O Hf O O Ta O Ta Po O O Po O Po O O O O O O O O O O O O Ta Ta Po O O", "tags": "01110110100100100000110011110000010110001101001101000110001101001101100012212112121121211212222111121122221221122221211121122112121112212211212211111111111111111111111111", "positions_angstrom": [[3.617, 1.126, 7.604], [1.516, 1.147, 13.833], [7.605, 0.306, 11.806], [7.805, 0.7, 10.258], [2.63, 7.328, 5.777], [6.936, 5.641, 12.04], [3.384, 1.429, 11.507], [6.095, 4.151, 6.014], [6.899, 6.362, 13.476], [1.507, 3.139, 6.4], [9.418, 0.23, 6.231], [1.97, 8.193, 10.237], [2.141, 4.634, 6.161], [0.182, 6.115, 6.223], [6.176, 2.871, 10.338], [10.441, 2.784, 6.067], [6.279, 2.517, 6.204], [1.749, 6.162, 6.553], [7.219, 9.412, 7.082], [8.988, 1.961, 8.154], [8.517, 6.473, 18.8], [1.127, -0.19, 14.606], [2.459, 2.173, 5.503], [8.832, 9.543, 7.183], [6.344, 4.183, 12.546], [4.54, 8.243, 11.341], [8.895, 7.906, 11.229], [2.49, 6.577, 12.384], [9.32, 8.074, 6.787], [2.61, 7.685, 8.872], [4.846, 8.746, 6.544], [6.202, 2.205, 7.803], [6.778, 5.261, 7.004], [9.55, 8.757, 12.498], [9.443, 6.507, 7.159], [10.336, 1.454, 10.366], [6.979, 1.656, 12.504], [1.699, 2.822, 7.995], [9.465, 6.393, 8.79], [7.808, 2.2, 5.752], [1.401, 7.367, 11.502], [5.994, 6.224, 10.853], [3.26, 8.761, 6.32], [0.363, 6.238, 10.919], [5.09, 1.649, 5.488], [9.194, 1.832, 6.529], [2.808, 1.592, 10.024], [5.0, 9.55, 12.142], [9.324, 9.931, 8.682], [8.37, 5.423, 11.21], [3.969, 6.852, 9.186], [2.619, 8.9, 7.798], [6.53, 4.688, 8.504], [0.642, 8.521, 12.33], [5.934, 2.757, 11.914], [3.077, 2.262, 8.631], [6.088, 8.315, 7.45], [6.265, 6.781, 6.96], [9.342, 6.52, 10.439], [2.234, 0.788, 12.418], [3.602, 1.123, 5.973], [4.32, 2.615, 12.192], [8.343, 5.433, 6.66], [1.749, 6.509, 8.16], [6.623, 9.567, 12.143], [0.422, 4.708, 13.239], [5.746, 3.326, 8.881], [9.172, 0.905, 9.389], [5.17, 7.4, 10.131], [5.972, 8.356, 9.083], [3.092, 10.142, 5.47], [4.138, 3.494, 8.731], [9.379, 8.388, 14.087], [1.227, 7.239, 22.225], [1.276, 8.991, 24.18], [10.152, 2.746, 19.009], [2.642, 8.989, 22.705], [4.327, 9.569, 13.604], [4.119, 6.09, 14.944], [7.89, 1.982, 22.724], [2.234, 3.964, 19.78], [6.479, 0.237, 22.235], [6.643, 2.461, 16.652], [4.24, 3.822, 19.67], [10.482, 3.733, 23.816], [10.716, 5.275, 19.569], [9.334, 8.986, 24.245], [6.004, 5.455, 15.127], [7.041, 8.706, 18.512], [9.002, 3.732, 22.437], [1.927, 4.685, 15.374], [7.89, 5.483, 22.723], [4.077, 8.987, 24.239], [9.336, 5.486, 24.245], [2.641, 1.988, 22.702], [5.316, 1.294, 19.934], [2.654, 6.345, 16.353], [2.381, 4.353, 17.838], [7.727, 2.095, 20.572], [7.894, 8.984, 22.719], [2.525, 9.209, 20.46], [5.67, 1.257, 15.277], [6.52, 1.982, 24.196], [6.475, 3.732, 22.237], [2.64, 5.489, 22.705], [3.756, 7.239, 22.421], [10.108, 7.45, 16.722], [9.005, 7.234, 22.432], [10.48, 7.235, 23.815], [6.013, 3.318, 20.178], [7.555, 5.178, 20.601], [6.476, 7.228, 22.236], [9.335, 1.982, 24.249], [10.482, 0.236, 23.814], [6.521, 5.481, 24.196], [11.018, -0.405, 20.302], [1.225, 3.738, 22.224], [7.186, 7.257, 20.13], [2.49, 1.966, 20.475], [4.099, 6.793, 17.638], [1.278, 1.988, 24.181], [2.994, 3.054, 16.453], [9.381, 0.304, 19.344], [5.224, 3.736, 23.817], [6.52, 8.985, 24.186], [3.302, 7.445, 19.54], [2.728, 5.753, 20.538], [3.759, 0.237, 22.419], [7.815, 9.053, 20.719], [5.224, 7.235, 23.817], [5.315, 7.168, 19.648], [1.354, 0.388, 18.672], [3.557, 0.568, 19.286], [3.755, 3.741, 22.421], [1.276, 5.486, 24.182], [7.276, 0.306, 19.692], [1.23, 0.242, 22.223], [5.225, 0.235, 23.816], [6.523, 6.606, 16.585], [6.926, 0.927, 17.868], [9.007, 0.235, 22.429], [8.886, 4.309, 19.151], [4.078, 1.988, 24.232], [4.078, 5.489, 24.236], [5.639, 8.016, 17.528], [4.956, 3.758, 16.119], [10.64, 8.824, 15.488], [2.453, 4.724, 13.269], [3.645, 1.481, 17.504], [7.537, 3.962, 15.375], [-0.042, 3.121, 11.739], [0.902, 2.31, 16.614], [4.223, -0.054, 15.442], [1.791, 7.104, 18.205], [4.555, 0.329, 11.27], [7.011, 3.639, 18.404], [5.558, 9.065, 15.985], [8.806, 2.115, 16.564], [10.638, 1.997, 13.469], [10.027, -0.369, 16.688], [9.039, 10.293, 12.376], [9.58, 4.814, 17.243], [4.192, 9.276, 18.449], [2.656, 2.029, 14.638], [10.43, 8.305, 19.762], [10.284, 1.266, 17.769], [10.371, 6.899, 18.556], [9.661, 3.717, 15.618], [1.846, 7.939, 15.509], [1.921, 3.324, 11.596]]}, "run_times": ["melt and quench of 2 cells with the learned potential PET-MAD, 64 runs (170 atoms): 2,126 to 9,686 s each on 4 vCPUs (AMD EPYC, Intel Xeon).", "r²SCAN relaxation, 126 runs (170 atoms): 477 to 2,727 s each on 16 vCPUs (AMD EPYC, Intel Xeon).", "HSE06 single point, 4 runs (170 atoms): 732 to 1,342 s each on 16 vCPUs (AMD EPYC, Intel Xeon)."]}